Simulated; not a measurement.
{"formula": "LiTiF5", "space_group": "C2/c", "property": "point defect", "of": {"defect": "Ti on Li's site"}, "method": {"name": "r²SCAN supercell at one k-point, searched from several starting structures in PBEsol, corrected for its size, and set against HSE06's band edges", "program": "VASP 6.6.1, with our DFT code for the band edges and the permittivity, and pydefect 0.10.1 for the correction"}, "notes": ["Charges from +3 to −1 were calculated, in a supercell of 70 atoms whose images lie 10.1 Å apart. There, at one mean-value k-point, away from Γ, VASP relaxed 23 defect structures with PBEsol, and then, with r²SCAN, the best at each charge that the defect held. A relaxation stops, often at its first step in the second functional, once it is predicted to gain under 4 meV more in the first or 8 meV in the second, and that gain is counted. One that runs out of steps may have up to 50 meV left. The size correction (after Kumagai and Oba) uses a static permittivity of 5 to 26 by axis.", "Each charge's spin was chosen at a k-point that splits degenerate levels, and in PBEsol unless another came close there, so a higher one may be the true one. Only the nearest neighbours are listed, so longer bonds may be left out.", "The remaining notes are on the crystal's structure and ground state.", "The gap of a halide in r²SCAN is typically 25 to 35% too narrow, by our tests."], "caution": "Some of these results are doubtful; see the notes after them.", "structure": {"cell": {"a": 8.129, "b": 6.733, "c": 7.559, "beta": 118.66}, "sites": [["Li", "4e", 0, 0.4414, 0.25], ["Ti", "4a", 0, 0, 0], ["F", "4e", 0, 0.9296, 0.25], ["F", "8f", 0.0299, 0.2632, 0.4564], ["F", "8f", 0.2445, 0.4653, 0.861]], "relaxed_in": "r²SCAN", "starting_structure": "a calculated one from the Alexandria database"}, "values": {"stable_charges": null, "transition_levels": null, "formation_energy_with_fermi_level_at_valence_band_top_eV": null, "formation_energy_with_fermi_level_in_mid_gap_eV": null}, "ground_state": {"method": "r²SCAN", "program": "our DFT code", "energy_above_hull_meV_per_atom": 12, "magnetic_order": "none"}, "notes_on_the_results": {"notes": ["The band edges are HSE06's, by our DFT code, 6.4 eV apart. Aligned by the mean electrostatic potential, HSE06's valence-band top lies 1.05 eV below r²SCAN's, and its conduction-band bottom 0.63 eV above r²SCAN's, whose gap is 4.69 eV with the supercell's settings. Unless it is said below, a deep level stays put while those edges move, so its depth changes by that edge's shift.", "The defect's levels aren't settled, since at a charge of +3 and +2 the whole cell rearranged. Started from the same rearrangement, the perfect supercell gains nothing that matters in PBEsol, so the rearrangement is the defect's own, and reaches too far for this cell.", "The study goes on without counting those runs of the defect, so none of the numbers below is settled. As the Fermi level rises through the gap, the defect's charge goes from +3 to +2, then +1, then 0. (+3/+2) lies 4.13 eV above the valence-band top and 2.25 eV below the conduction-band bottom. (+2/+1) lies 5.48 eV above the valence-band top and 0.90 eV below the conduction-band bottom. (+1/0) isn't settled: at a charge of 0, a further electron may well be held like the one before it, but this method can't show by how much. It isn't known whether the defect can turn negative. At a charge of +1 the electron has a wide orbital made of the band's own states, so that electron's energy is counted from the conduction-band bottom, and moves with it from r²SCAN to HSE06. But one of the defect's orbitals is on the border between those that move with their band edge and those that don't, which leaves its level (+2/+1) unsettled.", "At a charge of +3, it has 5 F at 1.79 to 1.88 Å, where Li had 4 F at 1.86 to 1.89 Å, and lies 0.4 Å off the site, and one F atom has moved 0.9 Å towards the defect's site. At a charge of +2, with one unpaired electron and 77% of the atoms' spin on one Ti, it has 5 F at 1.87 to 1.99 Å, where Li had 4 F at 1.86 to 1.89 Å, and lies 0.4 Å off the site, and one F atom has moved 0.8 Å towards the defect's site. At a charge of +1, with two unpaired electrons and 35% of the atoms' spin on one Ti, it has 6 F at 1.89 to 2.04 Å, where Li had 4 F at 1.86 to 1.89 Å, and lies 0.5 Å off the site, and 3 F atoms have moved 0.8 to 1.0 Å off their sites.", "Formation energy, not settled: −3.26 eV with the Fermi level in mid-gap (−12.82 eV at the valence-band top and 2.91 eV or less at the conduction-band bottom), under the conditions of growth that favour the defect most, with chemical potentials, counted from the elements at 0 K, of −5.31 eV for Ti and −3.52 eV for Li, in equilibrium with solid TiF₄ from the Materials Project, solid Li₂TiF₆ from the Materials Project and solid Li₂Ti₄F₁₇ from our own calculations. Under the conditions that favour it least, it costs 6.34 eV more. Where the energy is below zero, the defect would form until it had moved the Fermi level. These energies put the crystal 12 meV per atom above its competing phases of other formulas, which is within the functional's error, so it is taken as level with them, which narrows the chemical potentials' range or fixes them.", "At a charge of +2 the defect can capture a hole from the valence-band top, which frees 4.13 eV. Its luminescence isn't settled, since its levels aren't, so these numbers are only for information. The atoms then move, by 2.3 amu^½ Å in mass-weighted distance, and give 1.55 eV to phonons, so the emission peaks at 2.58 eV. Of that relaxation, 0.74 eV is the correction for the cell's size, mostly for the ions' polarisation beyond it. The motion and its forces are only those within the cell. By the forces that set off that motion, the phonons' mean energy is 71 meV, and so the Huang–Rhys factor is 22. That makes the band 0.78 eV wide at half its height in the cold, and 0.83 eV at 300 K. The two states' parabolas cross 1.1 eV up, which is the classical barrier to capture without light. Any error in HSE06's gap passes into these energies.", "At a charge of +3, +2 and +1 at least one starting structure didn't settle, or rearranged the whole cell, and is left out. Where Ti has a partly filled d or f shell, its levels are less sure, since r²SCAN misplaces such a shell. At a charge of −1 a state with four unpaired electrons lay lowest in PBEsol, but had some of its charge in a band. So the one that was kept, with no unpaired electrons, may be an excited state, and that charge more stable than it seems.", "These further numbers aren't settled. States at a charge of +3 and +2 aren't counted, since the whole cell rearranged. A state at a charge of 0 isn't counted, since some of the charge is in a band. If they are counted, then by r²SCAN's own states, at +3, +2, +1, 0 and −1, (+3/+2) lies 1.82 eV below the conduction-band bottom, (+2/+1) lies 0.60 eV below the conduction-band bottom and (+1/0) lies 0.42 eV below the conduction-band bottom. A carrier in a wide orbital is counted from its band edge there, and moves with it from r²SCAN to HSE06. The energy of so spread an electron depends on the cell. At its one k-point, the perfect crystal's lowest empty level lies 0.00 eV above the conduction-band bottom. The formation energy in mid-gap is then −3.98 eV, under the conditions of growth that favour the defect most."], "on_the_method": {"known_error": "This sort of defect wasn't checked systematically, but donors' levels deeper than 0.1 eV were 0.4 eV from measured ones on average, and anion vacancies' 0.6 eV; formation energies were 0.5 eV off for Schottky and Frenkel pairs, nearly all in halides, and a like calculation of neutral oxygen vacancies was 0.8 eV off."}}, "run_times": {"this_property": ["Our DFT code, r²SCAN single point (14 atoms, 63 k-points): 12 s on 4 vCPUs (Intel Xeon).", "Our DFT code, HSE06 single point with band energies (14 atoms, 32 k-points, bands at 1 k-point): 27 s on 16 vCPUs (Intel Xeon).", "Our DFT code, r²SCAN single point with band energies (14 atoms, 128 k-points, bands at 4 k-points): 10 s on 4 vCPUs (Intel Xeon).", "Our DFT code, r²SCAN DFPT Γ-point phonons, permittivity and Born charges with their ground state (14 atoms, 63 k-points, further k-points of its own for the field's response): 40 s on 16 vCPUs (Intel Xeon).", "pydefect, finite-size charge corrections, 29 runs: 2 to 4 s each on 4 vCPUs, summing to 71 s.", "Its runs, timed or not, include those on the perfect crystal, and any on an element, but not those behind its hull of competing phases."]}}